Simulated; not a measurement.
{"formula": "BaLuCuSe2S", "space_group": "Cmcm", "property": "orbital make-up of the electronic states", "method": {"name": "r²SCAN, with Löwdin's projections of the states", "program": "our DFT code", "known_error": "In our tests on 61 crystals, our DFT code and VASP agreed within 0.05 eV on a centre and 1 point on a share nine times in ten, but another choice of orbitals often changes a share by 10 to 60% of itself, and typically moves a centre by 0.1 eV, or by 0.3 for an early metal's d and 0.7 for a metal's p."}, "notes": ["Our DFT code projects the states on free atoms' orbitals, made orthogonal by Löwdin's method, and our own script averages over energy, so counts and shares are approximate.", "A shell's centre is the mean energy of the middle 80% of its filled states, over all its element's atoms, and its marks are the means around their 10% and 90% points. Its count includes its share of the bonds, so a formally empty shell has one too.", "Energies are from the valence-band top, and states are counted down to −12 eV, or −17 for Ba 5p, Lu 5d, Se 4p and S 3p. A shell may have gaps between its marks, so its centre is a mean and needn't be a level. Weight in a distant band can pull a mark far out, and the centre too.", "The shares of the highest filled and the lowest empty state are means over any states that are degenerate with them. Those within 0.3 eV can differ, since a flatter band nearby can outweigh that state.", "The rest of the states lies in shells that aren't named, such as most elements' outer s, or in no orbital, as between the atoms. Most metals' empty p shells aren't projected on, so their neighbours' counts and shares take in part of that weight.", "The empty d shell of Ba is projected on for the shares, and not for the counts.", "The d shells of Ba and Lu are wide enough to take in part of the neighbours' states, so their weight in the filled states can be too high.", "r²SCAN puts Lu's filled 4f levels too high, so their centre is too shallow.", "These states are calculated without spin–orbit coupling, which would split Ba 5p, Lu 4f and Se 4p.", "The remaining notes are on the crystal's structure and ground state.", "r²SCAN puts Cu's and Ag's filled d levels too high, so such a compound's gap is typically 0.6 to 1.1 eV too narrow, and can close."], "structure": {"cell": {"a": 4.065, "b": 13.865, "c": 10.22}, "sites": [["Ba", "4c", 0, 0.2634, 0.25], ["Lu", "4a", 0, 0, 0], ["Cu", "4c", 0, 0.5293, 0.25], ["Se", "8f", 0, 0.3656, 0.5572], ["S", "4c", 0, 0.9398, 0.25]], "relaxed_in": "r²SCAN", "starting_structure": "a calculated one from the Open Quantum Materials Database"}, "values": {"filled_shells": {"Ba 5p": {"electrons_per_atom": 6.0, "centre_eV": -13.13, "lower_mark_eV": -13.9, "upper_mark_eV": -12.3}, "Lu 5d": {"electrons_per_atom": 2.0, "centre_eV": null, "lower_mark_eV": null, "upper_mark_eV": -1.2}, "Lu 4f": {"electrons_per_atom": 14.0, "centre_eV": -4.81, "lower_mark_eV": -4.9, "upper_mark_eV": -4.7}, "Cu 3d": {"electrons_per_atom": 9.7, "centre_eV": -1.87, "lower_mark_eV": -3.4, "upper_mark_eV": -0.7}, "Se 4p": {"electrons_per_atom": 5.0, "centre_eV": -2.63, "lower_mark_eV": -4.3, "upper_mark_eV": -0.9}, "S 3p": {"electrons_per_atom": 5.0, "centre_eV": -3.53, "lower_mark_eV": -5.0, "upper_mark_eV": -0.9}}, "shares_within_0.3_eV_of_the_valence_band_top_percent": {"Cu 3d": 38, "Se 4p": 34, "S 3p": 22, "Lu 5d": 2, "Ba 5d": 1, "the rest": 2}, "shares_within_0.3_eV_of_the_conduction_band_bottom_percent": {"Ba 5d": 42, "Lu 5d": 40, "Cu 3d": 5, "Se 4p": 4, "S 3p": 3, "the rest": 7}, "shares_of_the_highest_filled_state_percent": {"Cu 3d": 37, "Se 4p": 34, "S 3p": 27, "the rest": 1}, "shares_of_the_lowest_empty_state_percent": {"Ba 5d": 42, "Lu 5d": 40, "Cu 3d": 7, "S 3p": 3, "Se 4p": 2, "the rest": 8}}, "ground_state": {"method": "r²SCAN", "program": "our DFT code", "energy_above_hull_meV_per_atom": 0, "magnetic_order": "none"}, "notes_on_the_results": {"notes": ["Part of Lu 5d lies far down, among the s bands, which pull its lower mark down to −12.8 eV, and can pull its centre too, which comes out at −4.24 eV, so neither is given as a value.", "The highest energy at which Ba 5p holds most of the states is −12.82 eV, with no empty range between that and the next filled states."]}, "run_times": {"this_property": ["Our DFT code, r²SCAN single point with density of states, 2 runs (12 atoms, 147 k-points, 1,176-point k-mesh for the density of states): 58 to 62 s each on 16 vCPUs (Intel Xeon).", "Of these, the runs added for the analysis of the shells (methods run: r²SCAN) used 17 vCPU-minutes.", "Of these, the runs added for the analysis of the band edges (methods run: r²SCAN) used 15 vCPU-minutes.", "A calculation may also rest on runs that weren't added for it."]}}